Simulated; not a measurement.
{"formula": "Pt3InSb2", "space_group": "Cmcm", "property": "electric field gradients and quadrupole couplings", "method": {"name": "r²SCAN", "program": "dft", "known_error": "These runs use's own PAW data, which differ from the ground state's."}, "notes": ["The gradients are for atoms at rest. Vzz is the tensor's principal value of largest size. A coupling is the size of eQVzz/h, for the isotope's tabulated quadrupole moment Q (Stone, IAEA, INDC(NDS)-0833, 2021). A site's number counts its element's sites in the structure's order.", "Spin–orbit coupling is left out, which can move the gradients at and beside Pt, In and Sb. In our tests it moved some heavy elements' by next to nothing, and Bi's in Bi₂Se₃ by over half."], "caution": "Some of these results are doubtful; see the notes after them.", "values": {"sites": {"Pt1": {"Vzz_1e21_V_per_m2": -15.2, "asymmetry": 0.19, "Vzz_axis": "towards a neighbouring Pt"}, "Pt2": {"Vzz_1e21_V_per_m2": -13.9, "asymmetry": 0.14, "Vzz_axis": "along c (towards a neighbouring Pt)"}, "In": {"Vzz_1e21_V_per_m2": 7.76, "asymmetry": 0.47, "isotope": "115In", "quadrupole_coupling_size_MHz": 145, "highest_NQR_line_MHz": 23.7}, "Sb": {"Vzz_1e21_V_per_m2": null}}}, "structure": {"cell": {"a": 12.478, "b": 7.183, "c": 5.49}, "sites": [["Pt", "4a", 0, 0, 0], ["Pt", "8e", 0.328, 0, 0], ["In", "4c", 0, 0.343, 0.25], ["Sb", "8g", 0.162, 0.8287, 0.25]], "relaxed_in": "r²SCAN", "starting_structure": "a guess, made by putting other elements into another crystal's structure, and relaxing or resizing it with learned potentials"}, "ground_state": {"method": "r²SCAN", "program": "dft", "energy_above_hull_meV_per_atom": 0, "magnetic_order": "none"}, "notes_on_the_results": {"notes": ["In 10²¹ V/m², Vzz comes out as −0.74 (asymmetry 0.07) at Sb. That isn't given as a value, since it changes much with the k-points.", "At Pt1, a coarser mesh of k-points changes the gradient by 6%.", "At Pt2, a coarser mesh of k-points changes the gradient by 5%.", "By Löwdin's projections in the DFT code, Pt1's d orbitals hold 9.06 electrons, and dxy + dx²−y² − (dxz + dyz)/2 − dz² is +0.06, with z along the axis of Vzz; Pt2's d orbitals hold 9.06 electrons, and dxy + dx²−y² − (dxz + dyz)/2 − dz² is +0.07, with z along the axis of Vzz. These counts move charge from anions to cations, so they compare only between sites with like neighbours, and to about 0.03 electron. A positive imbalance makes Vzz more positive, but uneven p orbitals, which aren't counted, often outweigh it.", "The gradient at Pt1 and Pt2 is what is left of large parts that cancel.", "At In, a coarser mesh of k-points may change the gradient by up to a quarter, or by 0.04 × 10²¹ V/m² where it is small.", "We haven't compared a gradient at Pt1 and Pt2 with measurement, so the known error doesn't cover it."]}, "run_times": {"this_property": ["r²SCAN single point with electric field gradients (12 atoms, 864 k-points): 3.0 min on 4 vCPUs (Intel Xeon).", "r²SCAN single point with electric field gradients on a coarser k-mesh as a check (12 atoms, 360 k-points): 54 s on 4 vCPUs (Intel Xeon).", "r²SCAN single point (12 atoms, 360 k-points): 16 s on 16 vCPUs (AMD EPYC).", "Together these used 20 vCPU-minutes."]}}